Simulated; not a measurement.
{"formula": "MgTi2O5", "space_group": "Cmcm", "property": "relaxed structure and ground state", "method": {"name": "MS2", "program": "VASP 6.6.1", "in_general": "The crystal is relaxed with density functional theory in VASP, a plane-wave PAW code, using MS2, a meta-GGA functional, with spin. DFT starts from a learned potential's guess (PET-MAD or PET-OMat) where that lies near the starting structure, and from the starting structure too where the guess goes far. A few collinear magnetic orders are tried wherever a moment survives, and the relaxation keeps the starting symmetry unless such an order lowers it. All this is at 0 K, for perfectly ordered crystals, without zero-point energy, spin–orbit coupling, a Hubbard U or long-range dispersion forces. VASP gives the energies, forces and stresses, and our own optimiser moves the atoms and the cell, with the stress corrected for the finite cutoff. In our tests, runs on one structure settled in states up to 0.17 eV per atom apart, and volumes were up to 8% too small.", "caveats": ["Real samples have Mg and Ti partly exchanged. This is the fully ordered structure."]}, "structure": {"cell": {"a": 3.732, "b": 9.719, "c": 9.997}, "sites": [["Mg", "4c", 0, 0.1964, 0.25], ["Ti", "8f", 0, 0.133, 0.5667], ["O", "4c", 0, 0.7831, 0.25], ["O", "8f", 0, 0.0466, 0.1132], ["O", "8f", 0, 0.3133, 0.0623]], "relaxed_in": "MS2", "starting_structure": "a calculated one from the Materials Project", "before_relaxation": {"space_group": "Cmcm", "cell": {"a": 3.741, "b": 9.735, "c": 10.001}, "sites": [["Mg", "4c", 0, 0.1964, 0.25], ["Ti", "8f", 0, 0.1333, 0.5667], ["O", "4c", 0, 0.7832, 0.25], ["O", "8f", 0, 0.0469, 0.1132], ["O", "8f", 0, 0.3134, 0.0621]]}}, "values": {"volume_Å3_per_atom": 11.33, "density_g_per_cm3": 3.66, "formation_energy_eV_per_atom": -3.13, "band_gap_eV": 3.21, "least_direct_gap_eV": 3.26, "magnetic_order": "none"}, "notes_on_the_results": {"notes": ["Relaxed MgTi₂O₅: space group Cmcm, 16 atoms in the primitive cell, 11.33 Å³ per atom, 3.66 g/cm³", "Neighbours: Mg has 6 O (2 at 2.00, 2 at 2.05 and 2 at 2.19 Å). Ti has 6 O at 1.81 to 2.18 Å [TiO₆ octahedron, uneven bonds, angles 77 to 105°]. O1 has 2 Ti at 2.01 Å and 2 Mg at 2.05 Å. O2 has 2 Ti at 1.81 and 1.98 Å and 1 Mg at 2.00 Å. O3 has 3 Ti (2 at 1.94 and 1 at 2.18 Å, the nearest two 149° apart) and 1 Mg at 2.19 Å. The shortest Ti–Ti distance is 2.91 Å, Mg–Ti 3.10 Å and Mg–Mg 3.73 Å.", "Formation energy: −3.130 eV per atom, from hcp Mg (space group P6_3/mmc), hcp Ti (space group P6_3/mmc) and O₂ molecules.", "Magnetism: no moments survive from a start with parallel spins.", "Band gap (MS2): 3.21 eV, indirect, from Γ to the zone-boundary point k = (0, 1, 0). The least direct gap is 3.26 eV, at Γ. Here k is in the reciprocal axes of the conventional cell."]}, "run_times": {"this_calculation": ["VASP, MS2 single point, 2 runs (16 atoms): 2.8 min (24 k-points, spin-polarised, light settings) and 5.0 min (108 k-points) on 4 vCPUs (AMD EPYC).", "The learned potential PET-OMat, finite-difference Hessian to precondition DFT's relaxation (16 atoms): 10 s on 4 vCPUs (AMD EPYC).", "VASP, MS2 relaxation (16 atoms, 24 k-points, 3 steps): 6.5 min on 4 vCPUs (AMD EPYC).", "VASP, MS2 single point with band energies (16 atoms, 48 k-points, bands at 93 k-points): 14 min on 4 vCPUs (Intel Xeon).", "Together these used 1.9 vCPU-hours."]}}